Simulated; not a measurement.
{"formula": "CeNi2Sn2", "space_group": "P4/nmm", "property": "orbital make-up of the electronic states", "method": {"name": "r²SCAN, with Löwdin's projections of the states", "program": "our DFT code", "known_error": "In our tests on 61 crystals, our DFT code and VASP agreed within 0.05 eV on a centre and 1 point on a share nine times in ten, but another choice of orbitals often changes a share by 10 to 60% of itself, and typically moves a centre by 0.1 eV, or by 0.3 for an early metal's d and 0.7 for a metal's p."}, "notes": ["Our DFT code projects the states on free atoms' orbitals, made orthogonal by Löwdin's method, and our own script averages over energy, so counts and shares are approximate.", "A shell's centre is the mean energy of the middle 80% of its filled states, over all its element's atoms, and its marks are the means around their 10% and 90% points. Its count includes its share of the bonds, so a formally empty shell has one too.", "Energies are from the Fermi level, and states are counted down to −12 eV, or −17 for Ce 5d, Sn 5s and Sn 5p. A shell may have gaps between its marks, so its centre is a mean and needn't be a level. Weight in a distant band can pull a mark far out, and the centre too.", "Densities of states are of both spins, and are converged to about 5%, except beside narrow peaks and in dips. Those at the Fermi level are averaged over about 0.1 eV, so beside a steep edge they take in its tail.", "The rest of the states lies in shells that aren't named, such as most elements' outer s, or in no orbital, as between the atoms. Most metals' empty p shells aren't projected on, so their neighbours' counts and shares take in part of that weight.", "The d shell of Ce is wide enough to take in part of the neighbours' states, so its weight in the filled states and at the Fermi level can be too high.", "These states are calculated without spin–orbit coupling, which would split Ce 4f and Sn 5p.", "The remaining notes are on the crystal's structure and ground state.", "r²SCAN leaves the 4f electron of trivalent Ce at the Fermi level, which can make an insulator a metal. A partly filled 4f shell has several states in r²SCAN, and a calculation can end in one that is up to 0.1 eV per atom above the lowest.", "r²SCAN can give a metal moments that are too large, or that the real one lacks, and can choose the wrong order."], "values": {"filled_shells": {"Ce 5d": {"electrons_per_atom": 2.3, "centre_eV": -2.4, "lower_mark_eV": -7.0, "upper_mark_eV": -0.3}, "Ce 4f": {"electrons_per_atom": 1.1, "centre_eV": -0.44, "lower_mark_eV": -1.6, "upper_mark_eV": -0.1}, "Ni 3d": {"electrons_per_atom": 8.9, "centre_eV": -1.78, "lower_mark_eV": -2.9, "upper_mark_eV": -0.8}, "Sn 5s": {"electrons_per_atom": 1.4, "centre_eV": -7.77, "lower_mark_eV": -9.7, "upper_mark_eV": -3.8}, "Sn 5p": {"electrons_per_atom": 2.9, "centre_eV": -2.95, "lower_mark_eV": -5.8, "upper_mark_eV": -0.7}}, "states_at_the_fermi_level_per_eV_per_atom": 0.65, "mean_states_per_eV_per_atom_in_ranges_from_the_fermi_level": {"−1.5 to 0 eV": 1.19, "−0.3 to 0 eV": 0.9, "0 to 0.3 eV": 0.62, "0 to 1.5 eV": 1.53}, "shares_at_the_fermi_level_percent": {"Ni 3d": 32, "Ce 4f": 21, "Sn 5p": 20, "Ce 5d": 20, "Sn 5s": 2, "the rest": 5}, "states_at_the_fermi_level_per_eV_per_atom_of_its_element": {"Ce 5d": 0.63, "Ce 4f": 0.68, "Ni 3d": 0.52, "Sn 5s": 0.031, "Sn 5p": 0.32}}, "structure": {"origin_choice": 2, "cell": {"a": 4.446, "c": 10.051}, "sites": [["Ce", "2c", 0.25, 0.25, 0.239], ["Ni", "2a", 0.75, 0.25, 0], ["Ni", "2c", 0.25, 0.25, 0.6267], ["Sn", "2b", 0.75, 0.25, 0.5], ["Sn", "2c", 0.25, 0.25, 0.8756]], "relaxed_in": "r²SCAN", "starting_structure": "a calculated one from the Materials Project"}, "ground_state": {"method": "r²SCAN", "program": "our DFT code", "energy_above_hull_meV_per_atom": 0, "magnetic_order": "antiferromagnetic"}, "notes_on_the_results": {"notes": ["Within 1.5 eV of the Fermi level the density of states, per eV and atom and averaged over about 0.1 eV, is highest (4.59) at +1.45 eV. Within 1.5 eV of the Fermi level it is lowest (0.62) at +0.25 eV."]}, "run_times": {"this_property": ["Our DFT code, r²SCAN single point with density of states (20 atoms, 144 k-points, 847-point k-mesh for the density of states, spin-polarised): 2.4 min on 16 vCPUs (AMD EPYC)."]}}